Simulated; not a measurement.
{"formula": "CaZnHf2N4", "space_group": "Cmcm", "property": "orbital make-up of the electronic states", "method": {"name": "r²SCAN, with Löwdin's projections of the states", "program": "our DFT code", "known_error": "In our tests on 61 crystals, our DFT code and VASP agreed within 0.05 eV on a centre and 1 point on a share nine times in ten, but another choice of orbitals often changes a share by 10 to 60% of itself, and typically moves a centre by 0.1 eV, or by 0.3 for an early metal's d and 0.7 for a metal's p."}, "notes": ["Our DFT code projects the states on free atoms' orbitals, made orthogonal by Löwdin's method, and our own script averages over energy, so counts and shares are approximate.", "A shell's centre is the mean energy of the middle 80% of its filled states, over all its element's atoms, and its marks are the means around their 10% and 90% points. Its count includes its share of the bonds, so a formally empty shell has one too.", "What a shell has below the lowest energy that is counted, as in the 2s bands of N, O and F, is left out, so its count can be short.", "In our tests against measurement (in arXiv:1505.05245 and arXiv:2007.11150), r²SCAN put the d states of Zn and Cd 1.6 to 3.2 eV too high.", "Energies are from the valence-band top, and states are counted down to −12 eV, or −17 for Zn 3d. A shell may have gaps between its marks, so its centre is a mean and needn't be a level. Weight in a distant band can pull a mark far out, and the centre too.", "The shares of the highest filled and the lowest empty state are means over any states that are degenerate with them. Those within 0.3 eV can differ, since a flatter band nearby can outweigh that state.", "The rest of the states lies in shells that aren't named, such as most elements' outer s, or in no orbital, as between the atoms. Most metals' empty p shells aren't projected on, so their neighbours' counts and shares take in part of that weight.", "The empty d shell of Ca is projected on for the shares, and not for the counts.", "The d shell of Ca is wide enough to take in part of the neighbours' states, so its weight in the filled states can be too high.", "These states are calculated without spin–orbit coupling, which would split Hf 5d."], "structure": {"cell": {"a": 3.261, "b": 10.864, "c": 11.288}, "sites": [["Ca", "4c", 0, 0.1016, 0.25], ["Zn", "4c", 0, 0.8375, 0.25], ["Hf", "8f", 0, 0.3669, 0.0507], ["N", "4a", 0, 0, 0], ["N", "4c", 0, 0.4402, 0.25], ["N", "8f", 0, 0.2608, 0.6049]], "relaxed_in": "r²SCAN", "starting_structure": "a calculated one from the Alexandria database"}, "values": {"filled_shells": {"Zn 3d": {"electrons_per_atom": 9.9, "centre_eV": -6.67, "lower_mark_eV": -7.0, "upper_mark_eV": -4.5}, "Hf 5d": {"electrons_per_atom": 2.1, "centre_eV": -3.45, "lower_mark_eV": -5.6, "upper_mark_eV": -1.7}, "N 2p": {"electrons_per_atom": 4.4, "centre_eV": -2.73, "lower_mark_eV": -5.4, "upper_mark_eV": -0.9}}, "shares_within_0.3_eV_of_the_valence_band_top_percent": {"N 2p": 86, "Zn 3d": 6, "Ca 3d": 2, "Hf 5d": 2, "the rest": 3}, "shares_within_0.3_eV_of_the_conduction_band_bottom_percent": {"Hf 5d": 66, "N 2p": 20, "Ca 3d": 6, "Zn 3d": 1, "the rest": 7}, "shares_of_the_highest_filled_state_percent": {"N 2p": 89, "Zn 3d": 7, "Ca 3d": 1, "the rest": 3}, "shares_of_the_lowest_empty_state_percent": {"Hf 5d": 65, "N 2p": 20, "Ca 3d": 7, "Zn 3d": 2, "the rest": 6}}, "ground_state": {"method": "r²SCAN", "program": "our DFT code", "energy_above_hull_meV_per_atom": 57, "magnetic_order": "none"}, "notes_on_the_results": {"notes": ["The remaining notes are on the crystal's structure and ground state.", "At its size, the gap in r²SCAN is typically 20 to 40% too narrow, by our tests, and can be under half the real one."]}, "run_times": {"this_property": ["Our DFT code, r²SCAN single point with density of states, 2 runs (16 atoms, 243 k-points, 1,620-point k-mesh for the density of states): 30 to 37 s each on 16 vCPUs (AMD EPYC).", "Of these, the runs added for the analysis of the shells (methods run: r²SCAN) used 8.0 vCPU-minutes.", "Of these, the runs added for the analysis of the band edges (methods run: r²SCAN) used 9.9 vCPU-minutes.", "A calculation may also rest on runs that weren't added for it."]}}